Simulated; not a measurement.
{"formula": "TaNb2Ir", "space_group": "P4_2/mmc", "property": "relaxed structure and formation energy", "method": {"name": "r²SCAN", "program": "our DFT code", "known_error": "On alloys and other crystals with few anions or none in our tests, it missed measured formation enthalpies by 0.05 eV per atom and volumes by 1.5% on average. Its competing phases and elements may have used any of our builds. Put on one zero, their energies agreed within 0.13 meV per atom in nine of ten, but about one magnetic run in fifty ended in another state."}, "notes": ["A learned potential took the relaxation's first steps, and DFT finished it. No distortion of lower symmetry was looked for, except any that an order of spins or orbitals brings, so the crystal may be unstable against one.", "The values with spin–orbit coupling rest on a further run, with no atom moved. All the others leave it out. In our tests on six compounds, our DFT code and VASP differed by 0.01 eV per atom on average in the coupling's effect on the formation energy.", "The hull is built from a list of measured and predicted phases of these elements, in the same method. Most of those were relaxed by a learned potential and then loosely by DFT, which in a few left the potential's cell as it was.", "In our tests the cohesive energies of 22 transition metals missed by 0.4 eV per atom on average, and a compound carries its elements' errors in proportion.", "The states at the Fermi level are averaged over about 0.1 eV.", "The formation energy is relative to bcc Ta, bcc Nb and fcc Ir."], "structure": {"cell": {"a": 5.13, "c": 5.181}, "sites": [["Ta", "2e", 0, 0, 0.25], ["Nb", "4k", 0.2492, 0.5, 0.5], ["Ir", "2c", 0, 0.5, 0]], "relaxed_in": "r²SCAN", "before_relaxation": {"source": "a calculated one from the Open Quantum Materials Database", "space_group": "P4_2/mmc", "cell": {"a": 5.16, "c": 5.2}, "sites": [["Ta", "2e", 0, 0, 0.25], ["Nb", "4k", 0.2493, 0.5, 0.5], ["Ir", "2c", 0, 0.5, 0]]}}, "values": {"formation_energy_eV_per_atom": -0.508, "energy_above_hull_meV_per_atom": 0, "cohesive_energy_eV_per_atom": 7.49, "band_gap_eV": 0.0, "states_at_fermi_level_per_eV_per_atom": 0.46, "unenhanced_sommerfeld_coefficient_mJ_per_K2_per_mol_of_atoms": 1.08, "density_g_per_cm3": 13.62, "volume_Å3_per_atom": 17.04, "magnetic_order": "none", "formation_energy_with_spin_orbit_eV_per_atom": -0.524, "band_gap_with_spin_orbit_eV": 0.0, "states_at_fermi_level_with_spin_orbit_per_eV_per_atom": 0.46, "dimensions_of_bonding": 3, "is_polar": false, "nearest_neighbours_Å": {"Nb–Nb": 2.56, "Ta–Ta": 2.59, "Nb–Ir": 2.87}, "neighbours": {"Ta": "2 Ta at 2.59 Å (180° apart), 4 Ir at 2.87 Å and 8 Nb at 3.14 Å", "Nb": "6 Nb (1 at 2.56, 1 at 2.57 and 4 at 3.17 Å), 4 Ir (2 at 2.87 and 2 at 2.89 Å) and 4 Ta at 3.14 Å", "Ir": "8 Nb (4 at 2.87 and 4 at 2.89 Å) and 4 Ta at 2.87 Å [icosahedron]"}, "lowest_mixture_of_other_formulas": [{"formula": "TaNb5Ir2", "space_group": "P-4m2", "share_of_atoms": 0.667, "formation_energy_eV_per_atom": -0.497, "structure_is_from": "OQMD"}, {"formula": "Ta2NbIr", "space_group": "Ama2", "share_of_atoms": 0.333, "formation_energy_eV_per_atom": -0.525, "structure_is_from": "OQMD"}], "energy_above_that_mixture_meV_per_atom": -1}, "notes_on_the_results": {"notes": ["Another structure of this formula, one from OQMD in space group Ama2, lies 1 meV per atom above the crystal, which counts as a tie, and has nearly the same volume.", "No lower state came from starting with parallel spins."]}, "run_times": {"relaxation_and_ground_state": ["The learned potential PET-MAD, first guess at the structure, which DFT may not use (8 atoms): 16 s on 4 vCPUs (AMD EPYC).", "Our DFT code, r²SCAN single point, 5 runs (8 atoms): from 10 s (250 k-points, spin-polarised, light settings) to 17 s (640 k-points) on 4 vCPUs (AMD EPYC), summing to 62 s.", "Our DFT code, r²SCAN relaxation (8 atoms, 250 k-points, 7 steps): 19 s on 4 vCPUs (AMD EPYC).", "Our DFT code, r²SCAN single point with band energies (8 atoms, 320 k-points, bands at 168 k-points): 15 s on 4 vCPUs (AMD EPYC).", "Our DFT code, r²SCAN single point with density of states (8 atoms, 128 k-points, 1,024-point k-mesh for the density of states): 20 s on 4 vCPUs (AMD EPYC).", "Our DFT code, r²SCAN+SOC single point with density of states (8 atoms, 128 k-points, 1,024-point k-mesh for the density of states): 16 s on 16 vCPUs (AMD EPYC).", "Together these used 13 vCPU-minutes."]}}